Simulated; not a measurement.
{"fragment": "SiH3N(CH3)2", "formula": "SiC2H9N", "covered_by": "O*, 22 in the cell, or 16.3 a nm²", "face": "Mo₃Si(110)", "about": "Part of a network of reactions for the thermal atomic layer deposition of Mo3Si on itself. The slab was cut from the crystal at rev-vdW-DF2's lattice (a = 4.891 Å), and is 6.7 Å thick, with its lowest 44% of atoms held and Si outermost. In rev-vdW-DF2 it had the lowest surface energy of 15 endings of 5 low-index faces that aren't polar, each in its smallest cell, at chemical potentials midway between those of the film's equilibria with its two neighbouring solids. In rev-vdW-DF2's tests of this slab with Cl, CO and an adatom, a finer k-mesh than the energies' moved an energy of adsorption by up to 0.008 eV (0.5%), a wider cell (where the site was the same) by 0.005 eV (0.3%), and more held layers by 0.05 eV (3.1%), where the percentages are of those energies' mean size.", "method": "Plane-wave PAW DFT in our DFT code. rev-vdW-DF2 made the structures and vibrations, from starts that learned potentials proposed, and r²SCAN+rVV10, optB88-vdW and RPBE are single points on those structures. optB88-vdW is close kin to rev-vdW-DF2, so their agreement shows little. RPBE has no dispersion, so it binds large fragments too weakly, to the slab and to each other. A star marks what is adsorbed. Energies are electronic, with no zero-point energy unless they say so. PET-MAD ran with D3 dispersion. The slab is Mo48Si24, with its lowest 32 atoms held, in a cell of 1.35 nm² by 25 Å, with a dipole correction. Its k-mesh is 2×2 shifted for structures and 3×3 shifted for energies, which are extrapolated from a Gaussian smearing of 0.2 eV. Each energy had a search for lower electronic states. rev-vdW-DF2's also tested for a magnet, and the other methods have spin only where it found one. In a bond or a structure the slab's atoms are marked (s) and the layer's (l), and z is from the slab's highest atom under the layer alone. Atoms count as bonded within 1.22 times the sum of their covalent radii plus 0.1 Å, and hollows of different stacking aren't told apart. Wavenumbers are with the slab held still, so by the reduced mass the stretch of a bond to one of its atoms is too low, by up to about half where that atom is much the lighter. The layer is held still too, so the stretch of a heavy atom's bond to one of its light atoms can be several times too low. The layer's copies are spectators, and whatever the equation names is added to them. Every structure has that same count, which stay whole on the slab but are arranged anew, and its energy is taken against the layer alone, as its own search arranged it, which needn't be the lowest way. What is added can squeeze the spectators into the rest of a small cell, which can cost more than on a wide face at this coverage. Only a metal atom that is added, bare or in a complex, may bond to spectators, and not if one of its ligands is their like. Any other bond to one counts as another species, and so as another step. Whether such a layer would form, or last at a process's temperature, isn't tested here.", "the_layer_alone_in_rev-vdW-DF2": {"copies_by_their_bonds": {"O to 2 Mo and 1 Si": 15, "O to 1 Mo and 1 Si": 4, "O to 2 Si": 2, "O to 3 Mo and 1 Si": 1}, "copies_under_a_slab_atom": 1, "it_rebuilds_the_face": "It moves atoms of the slab by up to about 1.4 Å."}, "known_errors": ["Against 9 binding energies of H, O and small molecules on Ru, Rh and Ir, derived from measurements, the mean absolute error was 0.33 eV (29% of the mean size) in rev-vdW-DF2, 0.49 (43%) in r²SCAN+rVV10, 0.33 (29%) in optB88-vdW and 0.29 (25%) in RPBE. In rev-vdW-DF2, all of them were too strong. RPBE's error is mostly that of NH₃ and two alkanes, which it binds too weakly or not at all. In rev-vdW-DF2, 7 differences between them of over 0.2 eV (0.61 on average) were 25% off, and 100% had the right sign. So rev-vdW-DF2 missed our pass mark (0.2 eV and 25%, with differences under 50% off and 85% right in sign). Trends between faces are barely tested. No measured case had a halogen, a precursor or a large ligand, or was on Mo or a compound.", "That check is of clean faces. Among spectators only two values were checked, water's binding among O on Ru and CO's barrier to burning among O on Rh (with 0.44 of a layer, against the measured 0.5), and the mean absolute error was 0.18 eV (20% of the mean size) in rev-vdW-DF2, 0.33 (37%) in r²SCAN+rVV10, 0.18 (21%) in optB88-vdW and 0.27 (30%) in RPBE. These are too few for a pass.", "A lower arrangement may exist. A fragment that is no step's reactant has seldom had such a start.", "Of 161 random states and tops on covered faces, a search twice as long from another seed found one lower by over 0.1 eV for 29 (18%), by 1.12 eV at most, and only a higher one for 25. It found one for 1 of the 2 that had none.", "In 14 random cases with no spin in the narrower cells, VASP's r²SCAN+rVV10 gave the saddles' heights over their two ends within 0.008 eV of this program's on average (1.0% of their mean size), and 0.04 eV at worst."], "search": "The learned potential PET-MAD relaxed 112 starts, and then 96 changes to the lowest. The starts brought the free molecule down onto the layer or into a hole in it, or took its poses from the clean face, so a lower form may lie behind a barrier. Some were set aside, as two spectators came within bonding distance (16 starts); one of the slab's atoms left its site (10 starts); it bonded to a spectator (10 starts); it broke up (5 starts). Another learned potential relaxed the lowest again. DFT relaxed 5 of the proposed structures. The given state is from one that was taken from the path of a step.", "reaction": "SiH3N(CH3)2(g) → SiH3N(CH3)2*", "its_energy_eV": {"covered": {"rev-vdW-DF2": -2.22, "r²SCAN+rVV10": -2.41, "optB88-vdW": -2.5, "RPBE": -0.93, "range": "1.57 eV, 78% of their mean size (0.28 eV without RPBE)", "signs": "agree"}, "clean": {"rev-vdW-DF2": -2.26, "r²SCAN+rVV10": -2.46, "optB88-vdW": -2.1, "RPBE": -1.1}}, "rise_from_the_clean_face_eV": {"rev-vdW-DF2": 0.04, "r²SCAN+rVV10": 0.05, "optB88-vdW": -0.4, "RPBE": 0.17, "range": "0.57 eV, 345% of their mean size (0.45 eV without RPBE)", "signs": "differ"}, "in_rev-vdW-DF2": {"bonded": "N to 1 Si", "bonded_on_the_clean_face": "N to 1 Si; Si to 2 Mo and 2 Si; H to 1 Mo (×2)", "bonds_to_the_slab_Å": {"N5–Si(s)": [1.87]}, "own_bonds_Å": {"C1–N5": 1.51, "N5–C6": 1.52, "N5–Si10": 1.86, "Si10–H11": 1.48, "Si10–H12": 1.49, "Si10–H13": 1.47}, "bader_charge_e": 0.11, "bader_charges_e": {"C1": 0.24, "N5": -1.54, "C6": 0.23, "Si10": 2.71}, "work_function_eV": {"the_layer_alone": 6.11, "with_it": 4.47}, "to_the_nearest_spectators_Å": ["H13–O(l) 2.40", "H7–O(l) 2.46", "H13–O(l) 2.58"], "structure_Å": "C1 0.00 0.00 2.69; H2 -0.13 -0.21 3.76; H3 0.39 1.02 2.54; H4 0.70 -0.72 2.25; N5 -1.34 -0.12 2.00; C6 -2.29 0.94 2.54; H7 -3.27 0.82 2.07; H8 -2.37 0.82 3.63; H9 -1.89 1.93 2.29; Si10 -2.05 -1.77 2.47; H11 -0.98 -2.77 2.23; H12 -2.23 -1.59 3.94; H13 -3.33 -1.97 1.76; Si(s) -1.04 0.30 0.21; O(l) -3.79 -1.53 -0.55; O(l) -5.20 0.57 0.55; O(l) -4.10 -3.94 0.30"}, "notes": ["SiH3N(CH3)2* is bound differently on the clean face (N to 1 Si; Si to 2 Mo and 2 Si; H to 1 Mo (×2)), so the two faces' values are of unlike states."], "doubts": ["Some of these results are doubtful; see the notes after them."], "notes_on_the_results": {"doubts": ["SiH3N(CH3)2*, with the layer, moves an atom of the slab by about 1.72 Å, so it doesn't simply lie on the face as that was cut.", "On PET-MAD 26 of 112 starts of SiH3N(CH3)2* broke up, so it may split where it reaches the slab, as most of those starts put it in a ready hole in the layer. Its state is only the lowest that stayed whole."]}, "run_times": ["a search for a fragment's layers with the learned potential PET-MAD (104 atoms): 3,660 s on 16 vCPUs (AMD EPYC).", "anneals by molecular dynamics, and relaxations with a learned potential, and not DFT (94 atoms): 89 s on one shared H100.", "relaxations with a learned potential, and not DFT, 2 runs (94 to 107 atoms): 1 to 2 s each on one shared H100.", "rev-vdW-DF2 relaxation of a slab in our DFT code, 10 runs (94 to 107 atoms): 54 to 371 s each on 16 vCPUs (AMD EPYC, Intel Xeon).", "rev-vdW-DF2 single point on a slab in our DFT code, with a search for lower electronic states, 6 runs (94 to 107 atoms): 28 to 1,246 s each on 16 vCPUs (AMD EPYC, Intel Xeon).", "a search for a fragment's poses with the learned potential PET-MAD (85 atoms): 787 s on 16 vCPUs (AMD EPYC).", "a search for a fragment's poses among spectators with the learned potential PET-MAD (107 atoms): 1,088 s on 16 vCPUs (AMD EPYC).", "r²SCAN+rVV10 single point on a slab in our DFT code, with a search for lower electronic states, 3 runs (94 to 107 atoms): 162 to 349 s each on 16 vCPUs (AMD EPYC, Intel Xeon).", "optB88-vdW single point on a slab in our DFT code, with a search for lower electronic states, 3 runs (94 to 107 atoms): 54 to 104 s each on 16 vCPUs (AMD EPYC, Intel Xeon).", "RPBE single point on a slab in our DFT code, with a search for lower electronic states, 3 runs (94 to 107 atoms): 101 to 224 s each on 16 vCPUs (Intel Xeon).", "rev-vdW-DF2 force constants of an adsorbate by finite differences in our DFT code, 3 runs (107 atoms): 802 to 1,442 s each on 16 vCPUs (Intel Xeon)."]}